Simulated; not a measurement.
{"formula": "Tb2Sn2O7", "space_group": "Fd-3m", "property": "surface energy and band edges", "of": {"face": "(1 1 1)", "terminations": ["3 O, with O at 0.23 Å beneath it as cut", "3 O, with TbSn3 at 0.52 Å beneath it as cut"]}, "method": {"name": "r²SCAN on a slab", "program": "our DFT code"}, "notes": ["The cut breaks 8.5 Tb–O (2.26 to 2.50 Å) and 6.4 Sn–O (2.05 Å) bonds per nm², for the two new faces together.", "The slab's two sides differ, so its energy and stress are their means, and any pair of numbers is in the order of the terminations.", "The slab is bare and stoichiometric. A learned potential (PET-OMat) chose its cut.", "The values leave out spin–orbit coupling.", "The remaining notes are on the crystal's structure and ground state.", "Tb is calculated as trivalent, with its 4f electrons held in the core, so their moment and levels are left out. Its PAW file is pslibrary's, regenerated with an added f projector that was set by agreement with VASP.", "Tb's filled 4f level can really lie above the anions' bands, and narrow the gap greatly.", "The gap in r²SCAN is usually too narrow, unless a real 4f level lies inside it.", "The ground state's values with spin–orbit coupling are our DFT code's without it, plus the changes that VASP finds in r²SCAN, since our DFT code can't add it with our PAW files that hold 4f electrons in the core."], "caution": "Some of these results are doubtful; see the notes after them.", "values": {"mean_surface_energy_J_per_m2": null, "ionisation_energy_eV": null, "electron_affinity_eV": null}, "structure": {"origin_choice": 2, "cell": {"a": 10.417}, "sites": [["Tb", "16c", 0, 0, 0], ["Sn", "16d", 0.5, 0.5, 0.5], ["O", "8a", 0.125, 0.125, 0.125], ["O", "48f", 0.4128, 0.125, 0.125]], "relaxed_in": "r²SCAN", "starting_structure": "a calculated one from the Materials Project", "slab": {"atoms": 66, "thickness_A": 18.0, "surface_cell": {"a": 7.37, "b": 7.37, "gamma": 120.0}}}, "ground_state": {"method": "r²SCAN", "program": "our DFT code", "energy_above_hull_meV_per_atom": 0, "magnetic_order_without_4f_moments": "none"}, "notes_on_the_results": {"notes": ["As cut, the slab has an electric field inside, from a polar cut or from charge that passes between its sides, and it wasn't relaxed. Another termination of this face needn't have one. Such a field tilts a slab's levels, and makes its energy depend on its thickness. So its figures are unreliable, and none is given as a value."], "on_the_method": {"known_error": "None applies, since it gives no value."}}, "run_times": {"this_property": ["The learned potential PET-OMat, first guess at the structure, which DFT may not use (22 atoms): 12 s on 4 vCPUs (AMD EPYC).", "The learned potential PET-OMat, screening and relaxations of candidate slabs, 6 runs: from 64 s (at most 128 atoms, 1 face) to 4.2 min (at most 128 atoms, 7 faces) on 16 vCPUs, summing to 15 min.", "Our DFT code, r²SCAN single point, 25 runs: from 17 s (66 atoms, 6 k-points, cell with vacuum) to 25 min (176 atoms, 32 k-points, cell with vacuum) on 16 vCPUs, summing to 2.0 h.", "Our DFT code, r²SCAN single point, 4 runs: from 11 s (22 atoms, 36 k-points) to 24 s (44 atoms, 24 k-points) on 4 vCPUs (AMD EPYC), summing to 72 s.", "Our DFT code, r²SCAN single point, 2 runs (22 atoms): 19 s (42 k-points) and 7.2 min (896 k-points) on 4 vCPUs (Intel Xeon).", "Our DFT code, r²SCAN relaxation in a fixed cell, 3 runs (cell with vacuum): from 41 s (66 atoms, 6 k-points, 5 steps) to 2.3 min (110 atoms, 20 k-points, 7 steps) on 16 vCPUs (AMD EPYC), summing to 3.9 min.", "Our DFT code, HSE06 single point, 2 runs: 18 s (22 atoms, 16 k-points) and 2.0 h (66 atoms, 6 k-points, cell with vacuum) on 16 vCPUs (AMD EPYC).", "Our DFT code, r²SCAN single point with band energies, 2 runs (22 atoms, bands at 1 k-point): 6 s (16 k-points) and 6 s (3×3×3 k-mesh) on 4 vCPUs (AMD EPYC).", "Together these used 71 vCPU-hours.", "These runs were for 8 cuts of its faces together."]}}